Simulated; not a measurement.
{"formula": "Ag2CdP2S6", "space_group": "C2/c", "property": "orbital make-up of the electronic states", "method": {"name": "r²SCAN+rVV10, with Löwdin's projections of the states", "program": "our DFT code", "known_error": "In our tests on 61 crystals, our DFT code and VASP agreed within 0.05 eV on a centre and 1 point on a share nine times in ten, but another choice of orbitals often changes a share by 10 to 60% of itself, and typically moves a centre by 0.1 eV, or by 0.3 for an early metal's d and 0.7 for a metal's p."}, "notes": ["Our DFT code projects the states on free atoms' orbitals, made orthogonal by Löwdin's method, and our own script averages over energy, so counts and shares are approximate.", "A shell's centre is the mean energy of the middle 80% of its filled states, over all its element's atoms, and its marks are the means around their 10% and 90% points. Its count includes its share of the bonds, so a formally empty shell has one too.", "In our tests against measurement (in arXiv:1505.05245 and arXiv:2007.11150), r²SCAN put the d states of Zn and Cd 1.6 to 3.2 eV too high.", "Energies are from the valence-band top, and states are counted down to −12 eV, or −17 for Cd 4d, P 3p and S 3p. A shell may have gaps between its marks, so its centre is a mean and needn't be a level. Weight in a distant band can pull a mark far out, and the centre too.", "The shares of the highest filled and the lowest empty state are means over any states that are degenerate with them. Those within 0.3 eV can differ, since a flatter band nearby can outweigh that state.", "The remaining notes are on the crystal's structure and ground state.", "r²SCAN+rVV10 puts Cu's and Ag's filled d levels too high, so such a compound's gap is typically 0.6 to 1.1 eV too narrow, and can close."], "caution": "Some of these results are doubtful; see the notes after them.", "values": {"filled_shells": {"Ag 4d": {"electrons_per_atom": 9.8, "centre_eV": -2.93, "lower_mark_eV": -4.1, "upper_mark_eV": -1.1}, "Cd 4d": {"electrons_per_atom": 10.0, "centre_eV": -7.8, "lower_mark_eV": -8.2, "upper_mark_eV": -7.3}, "P 3p": {"electrons_per_atom": 2.9, "centre_eV": null, "lower_mark_eV": null, "upper_mark_eV": -2.3}, "S 3p": {"electrons_per_atom": 4.7, "centre_eV": -2.69, "lower_mark_eV": -6.3, "upper_mark_eV": -0.5}}, "shares_within_0.3_eV_of_the_valence_band_top_percent": {"S 3p": 80, "Ag 4d": 15, "Cd 4d": 1, "P 3p": 1, "the rest": 3}, "shares_within_0.3_eV_of_the_conduction_band_bottom_percent": {"S 3p": 13, "P 3p": 7, "Ag 4d": 1, "the rest": 78}, "shares_of_the_highest_filled_state_percent": {"S 3p": 80, "Ag 4d": 15, "Cd 4d": 2, "the rest": 3}, "shares_of_the_lowest_empty_state_percent": {"S 3p": 7, "P 3p": 7, "Ag 4d": 1, "the rest": 85}}, "structure": {"cell": {"a": 6.409, "b": 11.092, "c": 13.393, "beta": 98.34}, "sites": [["Ag", "8f", 0.0422, 0.0831, 0.3644], ["Cd", "4e", 0, 0.4209, 0.25], ["P", "8f", 0.0309, 0.2492, 0.8357], ["S", "8f", 0.068, 0.4106, 0.6161], ["S", "8f", 0.1373, 0.1108, 0.6152], ["S", "8f", 0.1539, 0.2729, 0.122]], "relaxed_in": "r²SCAN+rVV10", "starting_structure": "a calculated one from the Materials Cloud three-dimensional crystals database, as copied in the data set Massive Atomic Diversity"}, "ground_state": {"method": "r²SCAN+rVV10", "program": "our DFT code", "energy_above_hull_meV_per_atom": 0, "magnetic_order": "none"}, "notes_on_the_results": {"notes": ["Part of P 3p lies far down, among the s bands, which pull its lower mark down to −13.2 eV, and can pull its centre too, which comes out at −7.16 eV, so neither is given as a value.", "The rest of the states lies in shells that aren't named, such as most elements' outer s, or in no orbital, as between the atoms. At the conduction-band bottom it is so large that the named shells are a poor description. Most metals' empty p shells aren't projected on, so their neighbours' counts and shares take in part of that weight."]}, "run_times": {"this_property": ["Our DFT code, r²SCAN+rVV10 single point with density of states (22 atoms, 75 k-points, 500-point k-mesh for the density of states): 56 s on 16 vCPUs (AMD EPYC)."]}}